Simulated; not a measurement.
{"series": "the O vacancy in a stack of amorphous Al₂O₃ on β-Ga₂O₃(-201), by its depth at interface 1, β-Ga₂O₃(-201) under amorphous Al₂O₃", "what_changes": "its depth, and with it the local bonds and strain, and the potential of any built-in field, which in a glass is an accident of this small cell", "about": "These values are gathered from the members' own records, and the series may have further members that aren't given here. A pair of members is compared in the methods that have both. The methods disagree on it if two put it in opposite orders, each by more than any stated margin, and it's otherwise too close to tell if one is within that margin. Signs are counted likewise. A percentage is null where the mean size is within the margin. Agreement between methods doesn't show that they're right.", "quantities": [{"quantity": "the level +2/+1, in eV over the valence edge of β-Ga₂O₃", "methods_and_checks": ["Plane-wave PAW DFT, with waves that fade out about a cutoff of 510 eV and end at 561, the one k-point (¼, ¼, ¼) and 0.01 eV of Gaussian smearing. The meta-GGA r²SCAN and the screened hybrid HSE06 each relaxed all the atoms, at a fixed lattice. Each cell is a periodic stack of 200 to 350 atoms or so, and a charge's images are corrected for in a model of layered dielectrics. Each charge has the lowest form that a search found near that site with the charge kept at the defect. Where a level lies outside the stack's gap, one of its charges is only metastable, and may lie several eV over a form that gives its carrier to the bands. A layer's band edges are calculated apart, in the same functional on a k-mesh, and lined up by the potential at its inner atoms. They are the bulk material's, and lack a thin layer's confinement, though a monolayer's are those of the lone sheet. A crystal's have r²SCAN's shift from spin–orbit coupling, which nothing else has, and a glass's lie in the tails of its bands. Against 10 measured levels of dangling bonds at Si and SiC under SiO₂, HSE06 was 0.58 eV off on average (28% of the gap). That failed our check, as it did no better between like cases than predicting no change. On Si its +1/0 levels were on average 0.31 eV too low (28%), and its 0/−1 levels 0.13 eV too high (12%). On SiC those of a C adatom over a second-layer C, which may not be the measured centre, were 2.01 eV too high (62%). Against 46 measured levels of main-group defects in bulk crystals, placed in the middle of such stacks' channels, HSE06 gave a value for 43, and was 0.13 eV off on average (7% of the gap). That missed our marks, but beat predicting no change between like cases. Against 24 measured levels of transition metals placed likewise, HSE06 was 0.18 eV off on average (13% of the gap). That passed our check. Against 9 measured levels in insulators, which are less surely assigned, HSE06 gave a value for 7, and was 0.54 eV off on average (8% of the insulator's calculated gap), mostly too low. That missed our marks, but beat predicting no change between like cases. Against 36 measured valence offsets at insulators, HSE06 was 0.73 eV off on average (36% of their size), mostly too low. That missed our marks, but beat predicting no change between like cases. HSE06's isotropic hyperfine couplings were a median of 22% from 9 measured ones. That missed our marks, but beat predicting no change between like cases. On amorphous Al₂O₃ on β-Ga₂O₃(-201): The Al₂O₃ has partly ordered, following the crystal, with its O in five planes, so it is no true glass, though its band edges are taken as the glass's. No vacancy was annealed. An ionic glass can close up around an ionised one, so charge +2 may reach lower forms, which would raise its levels. In two bulk cells of amorphous IGZO, anneals gained 0.5 to 0.9 eV, though much of that may have been the glass's own ageing."], "members": [{"member": "6.0 Å into the β-Ga₂O₃ from interface 1, β-Ga₂O₃(-201) under amorphous Al₂O₃ (at O65, which was bonded to four Ga)", "note": "In HSE06 these two charges are never the lowest together.", "HSE06": 3.59, "HISS": 4.33, "TASK": 2.77, "r²SCAN": 2.59}, {"member": "3.3 Å into the β-Ga₂O₃ from interface 1, β-Ga₂O₃(-201) under amorphous Al₂O₃ (at O103, which was bonded to three Ga)", "note": "In HSE06 these two charges are never the lowest together.", "HSE06": 3.26, "HISS": 3.91, "TASK": 2.49, "r²SCAN": 2.27}, {"member": "1.1 Å into the β-Ga₂O₃ from interface 1, β-Ga₂O₃(-201) under amorphous Al₂O₃ (at O145, which was bonded to three Ga)", "note": "In HSE06 these two charges are never the lowest together. In a cell of twice the area, charge +2 relaxed to other bonds, which is part of its change there.", "HSE06": 2.77, "HISS": 3.54, "TASK": 1.89, "r²SCAN": 1.73}, {"member": "1.1 Å into the amorphous Al₂O₃ from interface 1, β-Ga₂O₃(-201) under amorphous Al₂O₃ (at O253, which was bonded to three Al)", "note": "In HSE06 these two charges are never the lowest together. A cell of twice the area moves HSE06's energy of charge +2 by -0.18 eV, so the values aren't converged to better than that.", "HSE06": 3.82, "HISS": 4.53, "TASK": 3.33, "r²SCAN": 2.87}, {"member": "1.4 Å into the amorphous Al₂O₃ from interface 1, β-Ga₂O₃(-201) under amorphous Al₂O₃ (at O264, which was bonded to three Al)", "note": "In HSE06 these two charges are never the lowest together.", "HSE06": 4.17, "HISS": 4.93, "TASK": 3.59, "r²SCAN": 3.21}, {"member": "3.1 Å into the amorphous Al₂O₃ from interface 1, β-Ga₂O₃(-201) under amorphous Al₂O₃ (at O211, which was bonded to three Al)", "note": "In HSE06 these two charges are never the lowest together.", "HSE06": 5.17, "HISS": 6.03, "TASK": 4.63, "r²SCAN": 4.22}, {"member": "3.4 Å into the amorphous Al₂O₃ from interface 1, β-Ga₂O₃(-201) under amorphous Al₂O₃ (at O231, which was bonded to three Al)", "note": "In HSE06 these two charges are never the lowest together.", "HSE06": 4.49, "HISS": 5.29, "TASK": 3.85, "r²SCAN": 3.52}, {"member": "3.7 Å into the amorphous Al₂O₃ from interface 1, β-Ga₂O₃(-201) under amorphous Al₂O₃ (at O246, which was bonded to three Al)", "note": "In HSE06 these two charges are never the lowest together.", "HSE06": 4.33, "HISS": 5.13, "TASK": 3.79, "r²SCAN": 3.38}, {"member": "5.0 Å into the amorphous Al₂O₃ from interface 1, β-Ga₂O₃(-201) under amorphous Al₂O₃ (at O270, which was bonded to three Al)", "note": "In HSE06 these two charges are never the lowest together.", "HSE06": 4.99, "HISS": 5.72, "TASK": 4.81, "r²SCAN": 4.1}], "agreement": {"margin": 0.05, "HISS against HSE06": {"on_each_member's_sign": {"agree": 9, "disagree": 0}, "on_each_pair's_order": {"agree": 36, "disagree": 0}, "mean_difference": 0.758, "mean_absolute_difference_as_percent_of_the_mean_size": 18.6, "mean_absolute_difference_in_changes_between_members_as_percent_of_their_mean_size": 7.5}, "TASK against HSE06": {"on_each_member's_sign": {"agree": 9, "disagree": 0}, "on_each_pair's_order": {"agree": 35, "disagree": 1}, "mean_difference": -0.604, "mean_absolute_difference_as_percent_of_the_mean_size": 14.9, "mean_absolute_difference_in_changes_between_members_as_percent_of_their_mean_size": 25.4}, "r²SCAN against HSE06": {"on_each_member's_sign": {"agree": 9, "disagree": 0}, "on_each_pair's_order": {"agree": 36, "disagree": 0}, "mean_difference": -0.967, "mean_absolute_difference_as_percent_of_the_mean_size": 23.8, "mean_absolute_difference_in_changes_between_members_as_percent_of_their_mean_size": 5.0}}}, {"quantity": "the level +2/0, in eV over the valence edge of β-Ga₂O₃", "methods_and_checks": ["Plane-wave PAW DFT, with waves that fade out about a cutoff of 510 eV and end at 561, the one k-point (¼, ¼, ¼) and 0.01 eV of Gaussian smearing. The meta-GGA r²SCAN and the screened hybrid HSE06 each relaxed all the atoms, at a fixed lattice. Each cell is a periodic stack of 200 to 350 atoms or so, and a charge's images are corrected for in a model of layered dielectrics. Each charge has the lowest form that a search found near that site with the charge kept at the defect. Where a level lies outside the stack's gap, one of its charges is only metastable, and may lie several eV over a form that gives its carrier to the bands. A layer's band edges are calculated apart, in the same functional on a k-mesh, and lined up by the potential at its inner atoms. They are the bulk material's, and lack a thin layer's confinement, though a monolayer's are those of the lone sheet. A crystal's have r²SCAN's shift from spin–orbit coupling, which nothing else has, and a glass's lie in the tails of its bands. Against 10 measured levels of dangling bonds at Si and SiC under SiO₂, HSE06 was 0.58 eV off on average (28% of the gap). That failed our check, as it did no better between like cases than predicting no change. On Si its +1/0 levels were on average 0.31 eV too low (28%), and its 0/−1 levels 0.13 eV too high (12%). On SiC those of a C adatom over a second-layer C, which may not be the measured centre, were 2.01 eV too high (62%). Against 46 measured levels of main-group defects in bulk crystals, placed in the middle of such stacks' channels, HSE06 gave a value for 43, and was 0.13 eV off on average (7% of the gap). That missed our marks, but beat predicting no change between like cases. Against 24 measured levels of transition metals placed likewise, HSE06 was 0.18 eV off on average (13% of the gap). That passed our check. Against 9 measured levels in insulators, which are less surely assigned, HSE06 gave a value for 7, and was 0.54 eV off on average (8% of the insulator's calculated gap), mostly too low. That missed our marks, but beat predicting no change between like cases. Against 36 measured valence offsets at insulators, HSE06 was 0.73 eV off on average (36% of their size), mostly too low. That missed our marks, but beat predicting no change between like cases. HSE06's isotropic hyperfine couplings were a median of 22% from 9 measured ones. That missed our marks, but beat predicting no change between like cases. On amorphous Al₂O₃ on β-Ga₂O₃(-201): The Al₂O₃ has partly ordered, following the crystal, with its O in five planes, so it is no true glass, though its band edges are taken as the glass's. No vacancy was annealed. An ionic glass can close up around an ionised one, so charge +2 may reach lower forms, which would raise its levels. In two bulk cells of amorphous IGZO, anneals gained 0.5 to 0.9 eV, though much of that may have been the glass's own ageing."], "members": [{"member": "6.0 Å into the β-Ga₂O₃ from interface 1, β-Ga₂O₃(-201) under amorphous Al₂O₃ (at O65, which was bonded to four Ga)", "HSE06": 3.22, "HISS": 3.96, "TASK": 2.47, "r²SCAN": 2.28}, {"member": "3.3 Å into the β-Ga₂O₃ from interface 1, β-Ga₂O₃(-201) under amorphous Al₂O₃ (at O103, which was bonded to three Ga)", "HSE06": 3.06, "HISS": 3.76, "TASK": 2.32, "r²SCAN": 2.13}, {"member": "1.1 Å into the β-Ga₂O₃ from interface 1, β-Ga₂O₃(-201) under amorphous Al₂O₃ (at O145, which was bonded to three Ga)", "note": "In a cell of twice the area, charge +2 relaxed to other bonds, which is part of its change there.", "HSE06": 2.38, "HISS": 3.12, "TASK": 1.57, "r²SCAN": 1.44}, {"member": "1.1 Å into the amorphous Al₂O₃ from interface 1, β-Ga₂O₃(-201) under amorphous Al₂O₃ (at O253, which was bonded to three Al)", "note": "A cell of twice the area moves HSE06's energy of charge +2 by -0.18 eV, so the values aren't converged to better than that.", "HSE06": 3.57, "HISS": 4.33, "TASK": 3.05, "r²SCAN": 2.7}, {"member": "1.4 Å into the amorphous Al₂O₃ from interface 1, β-Ga₂O₃(-201) under amorphous Al₂O₃ (at O264, which was bonded to three Al)", "HSE06": 3.83, "HISS": 4.63, "TASK": 3.24, "r²SCAN": 2.95}, {"member": "3.1 Å into the amorphous Al₂O₃ from interface 1, β-Ga₂O₃(-201) under amorphous Al₂O₃ (at O211, which was bonded to three Al)", "HSE06": 4.73, "HISS": 5.6, "TASK": 4.21, "r²SCAN": 3.85}, {"member": "3.4 Å into the amorphous Al₂O₃ from interface 1, β-Ga₂O₃(-201) under amorphous Al₂O₃ (at O231, which was bonded to three Al)", "HSE06": 4.06, "HISS": 4.85, "TASK": 3.57, "r²SCAN": 3.19}, {"member": "3.7 Å into the amorphous Al₂O₃ from interface 1, β-Ga₂O₃(-201) under amorphous Al₂O₃ (at O246, which was bonded to three Al)", "HSE06": 4.21, "HISS": 5.03, "TASK": 3.73, "r²SCAN": 3.33}, {"member": "5.0 Å into the amorphous Al₂O₃ from interface 1, β-Ga₂O₃(-201) under amorphous Al₂O₃ (at O270, which was bonded to three Al)", "HSE06": 4.53, "HISS": 5.27, "TASK": 4.26, "r²SCAN": 3.7}], "agreement": {"margin": 0.05, "HISS against HSE06": {"on_each_member's_sign": {"agree": 9, "disagree": 0}, "on_each_pair's_order": {"agree": 36, "disagree": 0}, "mean_difference": 0.773, "mean_absolute_difference_as_percent_of_the_mean_size": 20.7, "mean_absolute_difference_in_changes_between_members_as_percent_of_their_mean_size": 6.7}, "TASK against HSE06": {"on_each_member's_sign": {"agree": 9, "disagree": 0}, "on_each_pair's_order": {"agree": 35, "disagree": 0, "too_close_to_tell": 1}, "mean_difference": -0.574, "mean_absolute_difference_as_percent_of_the_mean_size": 15.4, "mean_absolute_difference_in_changes_between_members_as_percent_of_their_mean_size": 21.7}, "r²SCAN against HSE06": {"on_each_member's_sign": {"agree": 9, "disagree": 0}, "on_each_pair's_order": {"agree": 36, "disagree": 0}, "mean_difference": -0.891, "mean_absolute_difference_as_percent_of_the_mean_size": 23.9, "mean_absolute_difference_in_changes_between_members_as_percent_of_their_mean_size": 4.7}}}, {"quantity": "the level +1/0, in eV over the valence edge of β-Ga₂O₃", "methods_and_checks": ["Plane-wave PAW DFT, with waves that fade out about a cutoff of 510 eV and end at 561, the one k-point (¼, ¼, ¼) and 0.01 eV of Gaussian smearing. The meta-GGA r²SCAN and the screened hybrid HSE06 each relaxed all the atoms, at a fixed lattice. Each cell is a periodic stack of 200 to 350 atoms or so, and a charge's images are corrected for in a model of layered dielectrics. Each charge has the lowest form that a search found near that site with the charge kept at the defect. Where a level lies outside the stack's gap, one of its charges is only metastable, and may lie several eV over a form that gives its carrier to the bands. A layer's band edges are calculated apart, in the same functional on a k-mesh, and lined up by the potential at its inner atoms. They are the bulk material's, and lack a thin layer's confinement, though a monolayer's are those of the lone sheet. A crystal's have r²SCAN's shift from spin–orbit coupling, which nothing else has, and a glass's lie in the tails of its bands. Against 10 measured levels of dangling bonds at Si and SiC under SiO₂, HSE06 was 0.58 eV off on average (28% of the gap). That failed our check, as it did no better between like cases than predicting no change. On Si its +1/0 levels were on average 0.31 eV too low (28%), and its 0/−1 levels 0.13 eV too high (12%). On SiC those of a C adatom over a second-layer C, which may not be the measured centre, were 2.01 eV too high (62%). Against 46 measured levels of main-group defects in bulk crystals, placed in the middle of such stacks' channels, HSE06 gave a value for 43, and was 0.13 eV off on average (7% of the gap). That missed our marks, but beat predicting no change between like cases. Against 24 measured levels of transition metals placed likewise, HSE06 was 0.18 eV off on average (13% of the gap). That passed our check. Against 9 measured levels in insulators, which are less surely assigned, HSE06 gave a value for 7, and was 0.54 eV off on average (8% of the insulator's calculated gap), mostly too low. That missed our marks, but beat predicting no change between like cases. Against 36 measured valence offsets at insulators, HSE06 was 0.73 eV off on average (36% of their size), mostly too low. That missed our marks, but beat predicting no change between like cases. HSE06's isotropic hyperfine couplings were a median of 22% from 9 measured ones. That missed our marks, but beat predicting no change between like cases. On amorphous Al₂O₃ on β-Ga₂O₃(-201): The Al₂O₃ has partly ordered, following the crystal, with its O in five planes, so it is no true glass, though its band edges are taken as the glass's. No vacancy was annealed. An ionic glass can close up around an ionised one, so charge +2 may reach lower forms, which would raise its levels. In two bulk cells of amorphous IGZO, anneals gained 0.5 to 0.9 eV, though much of that may have been the glass's own ageing."], "members": [{"member": "6.0 Å into the β-Ga₂O₃ from interface 1, β-Ga₂O₃(-201) under amorphous Al₂O₃ (at O65, which was bonded to four Ga)", "note": "In HSE06 these two charges are never the lowest together.", "HSE06": 2.85, "HISS": 3.6, "TASK": 2.16, "r²SCAN": 1.98}, {"member": "3.3 Å into the β-Ga₂O₃ from interface 1, β-Ga₂O₃(-201) under amorphous Al₂O₃ (at O103, which was bonded to three Ga)", "note": "In HSE06 these two charges are never the lowest together.", "HSE06": 2.86, "HISS": 3.6, "TASK": 2.14, "r²SCAN": 1.99}, {"member": "1.1 Å into the β-Ga₂O₃ from interface 1, β-Ga₂O₃(-201) under amorphous Al₂O₃ (at O145, which was bonded to three Ga)", "note": "In HSE06 these two charges are never the lowest together. In a cell of twice the area, charge +2 relaxed to other bonds, which is part of its change there.", "HSE06": 1.99, "HISS": 2.71, "TASK": 1.25, "r²SCAN": 1.14}, {"member": "1.1 Å into the amorphous Al₂O₃ from interface 1, β-Ga₂O₃(-201) under amorphous Al₂O₃ (at O253, which was bonded to three Al)", "note": "In HSE06 these two charges are never the lowest together. A cell of twice the area moves HSE06's energy of charge +2 by -0.18 eV, so the values aren't converged to better than that.", "HSE06": 3.32, "HISS": 4.12, "TASK": 2.77, "r²SCAN": 2.52}, {"member": "1.4 Å into the amorphous Al₂O₃ from interface 1, β-Ga₂O₃(-201) under amorphous Al₂O₃ (at O264, which was bonded to three Al)", "note": "In HSE06 these two charges are never the lowest together.", "HSE06": 3.5, "HISS": 4.34, "TASK": 2.89, "r²SCAN": 2.69}, {"member": "3.1 Å into the amorphous Al₂O₃ from interface 1, β-Ga₂O₃(-201) under amorphous Al₂O₃ (at O211, which was bonded to three Al)", "note": "In HSE06 these two charges are never the lowest together.", "HSE06": 4.3, "HISS": 5.17, "TASK": 3.8, "r²SCAN": 3.48}, {"member": "3.4 Å into the amorphous Al₂O₃ from interface 1, β-Ga₂O₃(-201) under amorphous Al₂O₃ (at O231, which was bonded to three Al)", "note": "In HSE06 these two charges are never the lowest together.", "HSE06": 3.63, "HISS": 4.41, "TASK": 3.3, "r²SCAN": 2.86}, {"member": "3.7 Å into the amorphous Al₂O₃ from interface 1, β-Ga₂O₃(-201) under amorphous Al₂O₃ (at O246, which was bonded to three Al)", "note": "In HSE06 these two charges are never the lowest together.", "HSE06": 4.08, "HISS": 4.94, "TASK": 3.66, "r²SCAN": 3.28}, {"member": "5.0 Å into the amorphous Al₂O₃ from interface 1, β-Ga₂O₃(-201) under amorphous Al₂O₃ (at O270, which was bonded to three Al)", "note": "In HSE06 these two charges are never the lowest together.", "HSE06": 4.06, "HISS": 4.82, "TASK": 3.71, "r²SCAN": 3.29}], "agreement": {"margin": 0.05, "HISS against HSE06": {"on_each_member's_sign": {"agree": 9, "disagree": 0}, "on_each_pair's_order": {"agree": 34, "disagree": 0, "too_close_to_tell": 2}, "mean_difference": 0.791, "mean_absolute_difference_as_percent_of_the_mean_size": 23.3, "mean_absolute_difference_in_changes_between_members_as_percent_of_their_mean_size": 7.5}, "TASK against HSE06": {"on_each_member's_sign": {"agree": 9, "disagree": 0}, "on_each_pair's_order": {"agree": 34, "disagree": 0, "too_close_to_tell": 2}, "mean_difference": -0.546, "mean_absolute_difference_as_percent_of_the_mean_size": 16.1, "mean_absolute_difference_in_changes_between_members_as_percent_of_their_mean_size": 21.7}, "r²SCAN against HSE06": {"on_each_member's_sign": {"agree": 9, "disagree": 0}, "on_each_pair's_order": {"agree": 34, "disagree": 0, "too_close_to_tell": 2}, "mean_difference": -0.818, "mean_absolute_difference_as_percent_of_the_mean_size": 24.1, "mean_absolute_difference_in_changes_between_members_as_percent_of_their_mean_size": 5.2}}}, {"quantity": "the formation energy of charge +2, in eV, with atoms exchanged with their elements and the Fermi level at the valence edge of β-Ga₂O₃", "methods_and_checks": ["Plane-wave PAW DFT, with waves that fade out about a cutoff of 510 eV and end at 561, the one k-point (¼, ¼, ¼) and 0.01 eV of Gaussian smearing. The meta-GGA r²SCAN and the screened hybrid HSE06 each relaxed all the atoms, at a fixed lattice. Each cell is a periodic stack of 200 to 350 atoms or so, and a charge's images are corrected for in a model of layered dielectrics. Each charge has the lowest form that a search found near that site with the charge kept at the defect. Where a level lies outside the stack's gap, one of its charges is only metastable, and may lie several eV over a form that gives its carrier to the bands. A layer's band edges are calculated apart, in the same functional on a k-mesh, and lined up by the potential at its inner atoms. They are the bulk material's, and lack a thin layer's confinement, though a monolayer's are those of the lone sheet. A crystal's have r²SCAN's shift from spin–orbit coupling, which nothing else has, and a glass's lie in the tails of its bands. Against 10 measured levels of dangling bonds at Si and SiC under SiO₂, HSE06 was 0.58 eV off on average (28% of the gap). That failed our check, as it did no better between like cases than predicting no change. On Si its +1/0 levels were on average 0.31 eV too low (28%), and its 0/−1 levels 0.13 eV too high (12%). On SiC those of a C adatom over a second-layer C, which may not be the measured centre, were 2.01 eV too high (62%). Against 46 measured levels of main-group defects in bulk crystals, placed in the middle of such stacks' channels, HSE06 gave a value for 43, and was 0.13 eV off on average (7% of the gap). That missed our marks, but beat predicting no change between like cases. Against 24 measured levels of transition metals placed likewise, HSE06 was 0.18 eV off on average (13% of the gap). That passed our check. Against 9 measured levels in insulators, which are less surely assigned, HSE06 gave a value for 7, and was 0.54 eV off on average (8% of the insulator's calculated gap), mostly too low. That missed our marks, but beat predicting no change between like cases. Against 36 measured valence offsets at insulators, HSE06 was 0.73 eV off on average (36% of their size), mostly too low. That missed our marks, but beat predicting no change between like cases. HSE06's isotropic hyperfine couplings were a median of 22% from 9 measured ones. That missed our marks, but beat predicting no change between like cases. On amorphous Al₂O₃ on β-Ga₂O₃(-201): The Al₂O₃ has partly ordered, following the crystal, with its O in five planes, so it is no true glass, though its band edges are taken as the glass's. No vacancy was annealed. An ionic glass can close up around an ionised one, so charge +2 may reach lower forms, which would raise its levels. In two bulk cells of amorphous IGZO, anneals gained 0.5 to 0.9 eV, though much of that may have been the glass's own ageing."], "members": [{"member": "6.0 Å into the β-Ga₂O₃ from interface 1, β-Ga₂O₃(-201) under amorphous Al₂O₃ (at O65, which was bonded to four Ga)", "HSE06": -1.48, "HISS": -2.47}, {"member": "3.3 Å into the β-Ga₂O₃ from interface 1, β-Ga₂O₃(-201) under amorphous Al₂O₃ (at O103, which was bonded to three Ga)", "HSE06": -1.41, "HISS": -2.38, "r²SCAN": 0.66}, {"member": "1.1 Å into the β-Ga₂O₃ from interface 1, β-Ga₂O₃(-201) under amorphous Al₂O₃ (at O145, which was bonded to three Ga)", "note": "In a cell of twice the area, charge +2 relaxed to other bonds, which is part of its change there.", "HISS": -1.57, "r²SCAN": 1.5}, {"member": "1.1 Å into the amorphous Al₂O₃ from interface 1, β-Ga₂O₃(-201) under amorphous Al₂O₃ (at O253, which was bonded to three Al)", "note": "A cell of twice the area moves HSE06's energy of charge +2 by -0.18 eV, so the values aren't converged to better than that.", "HSE06": -0.59, "HISS": -1.62, "r²SCAN": 1.48}, {"member": "1.4 Å into the amorphous Al₂O₃ from interface 1, β-Ga₂O₃(-201) under amorphous Al₂O₃ (at O264, which was bonded to three Al)", "HSE06": -0.78, "HISS": -1.86, "r²SCAN": 1.3}, {"member": "3.1 Å into the amorphous Al₂O₃ from interface 1, β-Ga₂O₃(-201) under amorphous Al₂O₃ (at O211, which was bonded to three Al)", "HSE06": -2.77, "HISS": -3.99, "r²SCAN": -0.69}, {"member": "3.4 Å into the amorphous Al₂O₃ from interface 1, β-Ga₂O₃(-201) under amorphous Al₂O₃ (at O231, which was bonded to three Al)", "HSE06": -2.34, "HISS": -3.48, "r²SCAN": -0.3}, {"member": "3.7 Å into the amorphous Al₂O₃ from interface 1, β-Ga₂O₃(-201) under amorphous Al₂O₃ (at O246, which was bonded to three Al)", "HSE06": -1.7, "HISS": -2.86}, {"member": "5.0 Å into the amorphous Al₂O₃ from interface 1, β-Ga₂O₃(-201) under amorphous Al₂O₃ (at O270, which was bonded to three Al)", "HSE06": -2.83, "HISS": -3.87}]}, {"quantity": "the formation energy of charge +1, in eV, with atoms exchanged with their elements and the Fermi level at the valence edge of β-Ga₂O₃", "methods_and_checks": ["Plane-wave PAW DFT, with waves that fade out about a cutoff of 510 eV and end at 561, the one k-point (¼, ¼, ¼) and 0.01 eV of Gaussian smearing. The meta-GGA r²SCAN and the screened hybrid HSE06 each relaxed all the atoms, at a fixed lattice. Each cell is a periodic stack of 200 to 350 atoms or so, and a charge's images are corrected for in a model of layered dielectrics. Each charge has the lowest form that a search found near that site with the charge kept at the defect. Where a level lies outside the stack's gap, one of its charges is only metastable, and may lie several eV over a form that gives its carrier to the bands. A layer's band edges are calculated apart, in the same functional on a k-mesh, and lined up by the potential at its inner atoms. They are the bulk material's, and lack a thin layer's confinement, though a monolayer's are those of the lone sheet. A crystal's have r²SCAN's shift from spin–orbit coupling, which nothing else has, and a glass's lie in the tails of its bands. Against 10 measured levels of dangling bonds at Si and SiC under SiO₂, HSE06 was 0.58 eV off on average (28% of the gap). That failed our check, as it did no better between like cases than predicting no change. On Si its +1/0 levels were on average 0.31 eV too low (28%), and its 0/−1 levels 0.13 eV too high (12%). On SiC those of a C adatom over a second-layer C, which may not be the measured centre, were 2.01 eV too high (62%). Against 46 measured levels of main-group defects in bulk crystals, placed in the middle of such stacks' channels, HSE06 gave a value for 43, and was 0.13 eV off on average (7% of the gap). That missed our marks, but beat predicting no change between like cases. Against 24 measured levels of transition metals placed likewise, HSE06 was 0.18 eV off on average (13% of the gap). That passed our check. Against 9 measured levels in insulators, which are less surely assigned, HSE06 gave a value for 7, and was 0.54 eV off on average (8% of the insulator's calculated gap), mostly too low. That missed our marks, but beat predicting no change between like cases. Against 36 measured valence offsets at insulators, HSE06 was 0.73 eV off on average (36% of their size), mostly too low. That missed our marks, but beat predicting no change between like cases. HSE06's isotropic hyperfine couplings were a median of 22% from 9 measured ones. That missed our marks, but beat predicting no change between like cases. On amorphous Al₂O₃ on β-Ga₂O₃(-201): The Al₂O₃ has partly ordered, following the crystal, with its O in five planes, so it is no true glass, though its band edges are taken as the glass's. No vacancy was annealed. An ionic glass can close up around an ionised one, so charge +2 may reach lower forms, which would raise its levels. In two bulk cells of amorphous IGZO, anneals gained 0.5 to 0.9 eV, though much of that may have been the glass's own ageing."], "members": [{"member": "6.0 Å into the β-Ga₂O₃ from interface 1, β-Ga₂O₃(-201) under amorphous Al₂O₃ (at O65, which was bonded to four Ga)", "HSE06": 2.12, "HISS": 1.86, "r²SCAN": 3.19}, {"member": "3.3 Å into the β-Ga₂O₃ from interface 1, β-Ga₂O₃(-201) under amorphous Al₂O₃ (at O103, which was bonded to three Ga)", "HSE06": 1.85, "HISS": 1.53, "r²SCAN": 2.93}, {"member": "1.1 Å into the β-Ga₂O₃ from interface 1, β-Ga₂O₃(-201) under amorphous Al₂O₃ (at O145, which was bonded to three Ga)", "note": "In a cell of twice the area, charge +2 relaxed to other bonds, which is part of its change there.", "HSE06": 2.2, "HISS": 1.97, "r²SCAN": 3.23}, {"member": "1.1 Å into the amorphous Al₂O₃ from interface 1, β-Ga₂O₃(-201) under amorphous Al₂O₃ (at O253, which was bonded to three Al)", "note": "A cell of twice the area moves HSE06's energy of charge +2 by -0.18 eV, so the values aren't converged to better than that.", "HSE06": 3.23, "HISS": 2.91, "r²SCAN": 4.35}, {"member": "1.4 Å into the amorphous Al₂O₃ from interface 1, β-Ga₂O₃(-201) under amorphous Al₂O₃ (at O264, which was bonded to three Al)", "HSE06": 3.39, "HISS": 3.06, "r²SCAN": 4.51}, {"member": "3.1 Å into the amorphous Al₂O₃ from interface 1, β-Ga₂O₃(-201) under amorphous Al₂O₃ (at O211, which was bonded to three Al)", "HSE06": 2.4, "HISS": 2.04, "r²SCAN": 3.54}, {"member": "3.4 Å into the amorphous Al₂O₃ from interface 1, β-Ga₂O₃(-201) under amorphous Al₂O₃ (at O231, which was bonded to three Al)", "HSE06": 2.14, "HISS": 1.81, "r²SCAN": 3.23}, {"member": "3.7 Å into the amorphous Al₂O₃ from interface 1, β-Ga₂O₃(-201) under amorphous Al₂O₃ (at O246, which was bonded to three Al)", "HSE06": 2.63, "HISS": 2.26, "r²SCAN": 3.74}, {"member": "5.0 Å into the amorphous Al₂O₃ from interface 1, β-Ga₂O₃(-201) under amorphous Al₂O₃ (at O270, which was bonded to three Al)", "HSE06": 2.16, "HISS": 1.86, "r²SCAN": 3.22}], "agreement": {"margin": 0.05, "all methods": {"on_each_member's_sign": {"agree": 9, "disagree": 0}, "on_each_pair's_order": {"agree": 30, "disagree": 0, "too_close_to_tell": 6}}, "HISS against HSE06": {"on_each_member's_sign": {"agree": 9, "disagree": 0}, "on_each_pair's_order": {"agree": 32, "disagree": 0, "too_close_to_tell": 4}, "mean_difference": -0.313, "mean_absolute_difference_as_percent_of_the_mean_size": 12.7, "mean_absolute_difference_in_changes_between_members_as_percent_of_their_mean_size": 8.7}, "r²SCAN against HSE06": {"on_each_member's_sign": {"agree": 9, "disagree": 0}, "on_each_pair's_order": {"agree": 30, "disagree": 0, "too_close_to_tell": 6}, "mean_difference": 1.09, "mean_absolute_difference_as_percent_of_the_mean_size": 44.4, "mean_absolute_difference_in_changes_between_members_as_percent_of_their_mean_size": 7.0}}}, {"quantity": "the formation energy of charge 0, in eV, with atoms exchanged with their elements", "methods_and_checks": ["Plane-wave PAW DFT, with waves that fade out about a cutoff of 510 eV and end at 561, the one k-point (¼, ¼, ¼) and 0.01 eV of Gaussian smearing. The meta-GGA r²SCAN and the screened hybrid HSE06 each relaxed all the atoms, at a fixed lattice. Each cell is a periodic stack of 200 to 350 atoms or so, and a charge's images are corrected for in a model of layered dielectrics. Each charge has the lowest form that a search found near that site with the charge kept at the defect. Where a level lies outside the stack's gap, one of its charges is only metastable, and may lie several eV over a form that gives its carrier to the bands. A layer's band edges are calculated apart, in the same functional on a k-mesh, and lined up by the potential at its inner atoms. They are the bulk material's, and lack a thin layer's confinement, though a monolayer's are those of the lone sheet. A crystal's have r²SCAN's shift from spin–orbit coupling, which nothing else has, and a glass's lie in the tails of its bands. Against 10 measured levels of dangling bonds at Si and SiC under SiO₂, HSE06 was 0.58 eV off on average (28% of the gap). That failed our check, as it did no better between like cases than predicting no change. On Si its +1/0 levels were on average 0.31 eV too low (28%), and its 0/−1 levels 0.13 eV too high (12%). On SiC those of a C adatom over a second-layer C, which may not be the measured centre, were 2.01 eV too high (62%). Against 46 measured levels of main-group defects in bulk crystals, placed in the middle of such stacks' channels, HSE06 gave a value for 43, and was 0.13 eV off on average (7% of the gap). That missed our marks, but beat predicting no change between like cases. Against 24 measured levels of transition metals placed likewise, HSE06 was 0.18 eV off on average (13% of the gap). That passed our check. Against 9 measured levels in insulators, which are less surely assigned, HSE06 gave a value for 7, and was 0.54 eV off on average (8% of the insulator's calculated gap), mostly too low. That missed our marks, but beat predicting no change between like cases. Against 36 measured valence offsets at insulators, HSE06 was 0.73 eV off on average (36% of their size), mostly too low. That missed our marks, but beat predicting no change between like cases. HSE06's isotropic hyperfine couplings were a median of 22% from 9 measured ones. That missed our marks, but beat predicting no change between like cases. On amorphous Al₂O₃ on β-Ga₂O₃(-201): The Al₂O₃ has partly ordered, following the crystal, with its O in five planes, so it is no true glass, though its band edges are taken as the glass's. No vacancy was annealed. An ionic glass can close up around an ionised one, so charge +2 may reach lower forms, which would raise its levels. In two bulk cells of amorphous IGZO, anneals gained 0.5 to 0.9 eV, though much of that may have been the glass's own ageing."], "members": [{"member": "6.0 Å into the β-Ga₂O₃ from interface 1, β-Ga₂O₃(-201) under amorphous Al₂O₃ (at O65, which was bonded to four Ga)", "HSE06": 4.96, "HISS": 5.46, "r²SCAN": 5.17}, {"member": "3.3 Å into the β-Ga₂O₃ from interface 1, β-Ga₂O₃(-201) under amorphous Al₂O₃ (at O103, which was bonded to three Ga)", "HSE06": 4.71, "HISS": 5.13, "r²SCAN": 4.92}, {"member": "1.1 Å into the β-Ga₂O₃ from interface 1, β-Ga₂O₃(-201) under amorphous Al₂O₃ (at O145, which was bonded to three Ga)", "note": "In a cell of twice the area, charge +2 relaxed to other bonds, which is part of its change there.", "HSE06": 4.19, "HISS": 4.67, "r²SCAN": 4.37}, {"member": "1.1 Å into the amorphous Al₂O₃ from interface 1, β-Ga₂O₃(-201) under amorphous Al₂O₃ (at O253, which was bonded to three Al)", "note": "A cell of twice the area moves HSE06's energy of charge +2 by -0.18 eV, so the values aren't converged to better than that.", "HSE06": 6.54, "HISS": 7.03, "r²SCAN": 6.87}, {"member": "1.4 Å into the amorphous Al₂O₃ from interface 1, β-Ga₂O₃(-201) under amorphous Al₂O₃ (at O264, which was bonded to three Al)", "HSE06": 6.89, "HISS": 7.4, "r²SCAN": 7.2}, {"member": "3.1 Å into the amorphous Al₂O₃ from interface 1, β-Ga₂O₃(-201) under amorphous Al₂O₃ (at O211, which was bonded to three Al)", "HSE06": 6.69, "HISS": 7.2, "r²SCAN": 7.02}, {"member": "3.4 Å into the amorphous Al₂O₃ from interface 1, β-Ga₂O₃(-201) under amorphous Al₂O₃ (at O231, which was bonded to three Al)", "HSE06": 5.77, "HISS": 6.21, "r²SCAN": 6.09}, {"member": "3.7 Å into the amorphous Al₂O₃ from interface 1, β-Ga₂O₃(-201) under amorphous Al₂O₃ (at O246, which was bonded to three Al)", "HSE06": 6.71, "HISS": 7.2, "r²SCAN": 7.02}, {"member": "5.0 Å into the amorphous Al₂O₃ from interface 1, β-Ga₂O₃(-201) under amorphous Al₂O₃ (at O270, which was bonded to three Al)", "HSE06": 6.23, "HISS": 6.67, "r²SCAN": 6.51}], "agreement": {"margin": 0.05, "all methods": {"on_each_member's_sign": {"agree": 9, "disagree": 0}, "on_each_pair's_order": {"agree": 35, "disagree": 0, "too_close_to_tell": 1}}, "HISS against HSE06": {"on_each_member's_sign": {"agree": 9, "disagree": 0}, "on_each_pair's_order": {"agree": 35, "disagree": 0, "too_close_to_tell": 1}, "mean_difference": 0.476, "mean_absolute_difference_as_percent_of_the_mean_size": 8.1, "mean_absolute_difference_in_changes_between_members_as_percent_of_their_mean_size": 3.3}, "r²SCAN against HSE06": {"on_each_member's_sign": {"agree": 9, "disagree": 0}, "on_each_pair's_order": {"agree": 35, "disagree": 0, "too_close_to_tell": 1}, "mean_difference": 0.276, "mean_absolute_difference_as_percent_of_the_mean_size": 4.7, "mean_absolute_difference_in_changes_between_members_as_percent_of_their_mean_size": 5.8}}}]}